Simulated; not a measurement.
{"formula": "BiCdO2Cl", "space_group": "P2_1/m", "property": "electric field gradients and quadrupole couplings", "method": {"name": "r²SCAN+rVV10", "program": "dft", "known_error": "In our tests on 74 crystals, 83 quadrupole couplings of various elements lay typically 10% from the measured ones, and within 25% four times in five, though small ones can be far off."}, "notes": ["The gradients are for atoms at rest. Vzz is the tensor's principal value of largest size. A coupling is the size of eQVzz/h, for the isotope's tabulated quadrupole moment Q (Stone, IAEA, INDC(NDS)-0833, 2021, and for Bi arXiv:2503.19488). A site's number counts its element's sites in the structure's order. The gradients are calculated with harder PAW data than usual, which can change the gradients at elements other than Bi by about a tenth.", "Spin–orbit coupling is left out, which can move the gradients at and beside Bi. In our tests it moved some heavy elements' by next to nothing, and Bi's in Bi₂Se₃ by over half.", "The remaining notes are on the crystal's structure and ground state.", "Without spin–orbit coupling, a wide gap in r²SCAN+rVV10 of an oxide of Bi is typically within about 10% of the measured edge of absorption."], "values": {"sites": {"Bi": {"Vzz_1e21_V_per_m2": -52.4, "asymmetry": 0.31, "Vzz_axis": "at 34° to its shortest bond (to O)", "isotope": "209Bi", "quadrupole_coupling_size_MHz": 535, "highest_NQR_line_MHz": 88.5}, "Cd": {"Vzz_1e21_V_per_m2": 10.0, "asymmetry": 0.23}, "O1": {"Vzz_1e21_V_per_m2": -3.49, "asymmetry": 0.3, "isotope": "17O", "quadrupole_coupling_size_MHz": 2.16, "highest_NQR_line_MHz": 0.637}, "O2": {"Vzz_1e21_V_per_m2": 4.65, "asymmetry": 0.32, "isotope": "17O", "quadrupole_coupling_size_MHz": 2.88, "highest_NQR_line_MHz": 0.847}, "Cl": {"Vzz_1e21_V_per_m2": 6.38, "asymmetry": 0.04, "isotope": "35Cl", "quadrupole_coupling_size_MHz": 12.6, "highest_NQR_line_MHz": 6.31}}}, "structure": {"cell": {"a": 6.035, "b": 4.132, "c": 7.586, "beta": 101.66}, "sites": [["Bi", "2e", 0.193, 0.25, 0.406], ["Cd", "2e", 0.1616, 0.25, 0.9083], ["O", "2e", 0.956, 0.25, 0.5921], ["O", "2e", 0.9876, 0.25, 0.1467], ["Cl", "2e", 0.5448, 0.25, 0.8171]], "relaxed_in": "r²SCAN+rVV10", "starting_structure": "a measured one from the Crystallography Open Database"}, "ground_state": {"method": "r²SCAN+rVV10", "program": "dft", "energy_above_hull_meV_per_atom": 0, "magnetic_order": "none"}, "notes_on_the_results": {"notes": ["By Löwdin's projections, Bi's p orbital along the axis of Vzz holds 0.72 electrons, and the two across it 0.55 each on average. These counts move charge from anions to cations, so they compare only between sites with like neighbours, and to about 0.03 electron. In our tests an imbalance of under 0.2 electron followed the gradient poorly."]}, "run_times": {"this_property": ["r²SCAN+rVV10 single point with electric field gradients (10 atoms, 200 k-points, 800 eV cutoff): 44 s on 4 vCPUs (AMD EPYC).", "r²SCAN+rVV10 single point (10 atoms, 200 k-points): 23 s on 4 vCPUs (AMD EPYC).", "Together these used 4.5 vCPU-minutes."]}}